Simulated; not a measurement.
{"formula": "BaCaAg", "space_group": "P2_1/c", "property": "Bader charges", "method": {"name": "r²SCAN, with Bader's analysis of the density", "program": "our DFT code", "known_error": "In our tests on over 100 crystals, our DFT code's and VASP's mean charges of an element differed by 0.01 e in the median, and by about 0.3 e at most, in perchlorates, where our DFT code's match a calculation with all the electrons."}, "notes": ["A Bader charge is not an oxidation state: in a salt it's usually smaller, and in an alloy it also counts how the atoms share the space.", "Our own script averages the atoms' charges, and gives any maximum of the density on a bond between two like atoms of a non-metal or metalloid to those atoms.", "Electrons between the atoms, as in an electride, count as an atom's unless the density has a maximum there."], "caution": "The crystal's structure or ground state is in some doubt; see the notes after the results.", "values": {"mean_charges_e": {"Ba": 0.96, "Ca": 0.8, "Ag": -1.76}, "mean_basin_volumes_Å3": {"Ba": 36.3, "Ca": 29.4, "Ag": 48.6}}, "structure": {"cell": {"a": 8.197, "b": 6.869, "c": 8.582, "beta": 108.82}, "sites": [["Ba", "4e", 0.1428, 0.1231, 0.3614], ["Ca", "4e", 0.4231, 0.6497, 0.3061], ["Ag", "4e", 0.1774, 0.5954, 0.5197]], "relaxed_in": "r²SCAN", "starting_structure": "a calculated one from the Alexandria database"}, "ground_state": {"method": "r²SCAN", "program": "our DFT code", "energy_above_hull_meV_per_atom": 32, "magnetic_order": "none"}, "notes_on_the_results": {"notes": ["The remaining notes are on the crystal's structure and ground state.", "No moments are counted, by the atomic spheres and the net moment, but the run that gives the ground state's energy is spin-polarised, which the real crystal may not be. Its spin density's absolute value adds up to 0.17 μB per atom. Other results here may be for a state without spin."]}, "run_times": {"this_property": ["Our DFT code, r²SCAN single point with Bader charges (12 atoms, 200 k-points, spin-polarised): 15 min on 16 vCPUs (AMD EPYC)."]}}